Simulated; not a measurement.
{"formula": "Mg2MoGa3", "space_group": "Cmcm", "property": "optical response and colour of a metal", "method": {"name": "r²SCAN", "program": "dft", "known_error": "In our tests on 21 metals, its reflectance near 633 nm missed the measured one by 4 percentage points in the median, but by 19 to 28 in copper, TiN and AuAl₂, and in an earlier test by 38 in VN."}, "notes": ["The spectrum is that of independent particles, without local fields or spin–orbit coupling. The free electrons' damping isn't calculated, but taken as 0.1 eV. The transitions between bands are smeared by 0.1 eV, and their lifetimes, which would smooth peaks and dips, are left out.", "A reflectance is a flat surface's at normal incidence, and the colour is that of its mirror reflection in daylight. They and ε are means over polarisations. The film is free-standing and has that mean ε, and the sunlight is AM1.5G. The sphere is far smaller than the wavelength, and a value for a range is a mean over photon energy.", "The lowest plasmon is taken as the first energy at which ε₁ rises through zero with an ε₂ under 2, or under 5 if that zero is sharp. The strongest peak of energy loss can lie far higher. Over 8 eV ε₁ often grazes zero, so the plasmon can be many eV wide, and another zero could have counted. Its energy hasn't been tested against measurement."], "structure": {"cell": {"a": 5.442, "b": 8.886, "c": 8.661}, "sites": [["Mg", "8f", 0, 0.3197, 0.0697], ["Mo", "4c", 0, 0.8428, 0.25], ["Ga", "4a", 0, 0, 0], ["Ga", "8g", 0.2343, 0.5911, 0.25]], "relaxed_in": "r²SCAN", "starting_structure": "a guess, made by putting other elements into another crystal's structure, and relaxing or resizing it with learned potentials"}, "values": {"unscreened_plasma_energy_of_free_electrons_eV": 3.74, "least_unscreened_plasma_energy_over_polarisations_eV": 3.42, "polarisation_of_plasmon_and_onset": "along b", "lowest_plasmon_eV": 15.1, "interband_onset_eV": null, "reflectance_percent": {"450 nm": 47, "550 nm": 48, "633 nm": 46, "650 nm": 47}, "permittivity_at_633_nm": {"ε1": 10, "ε2": 18}, "interband_ε2": {"0.5 eV": 21, "0.75 eV": 20, "1 eV": 13, "1.25 eV": 16, "1.5 eV": 17, "2 eV": 17, "3 eV": 16, "5 eV": 13}, "colour_CIELAB": {"L*": 74, "a*": -2, "b*": 1, "C*": 2}, "sunlight_absorbed_by_an_opaque_piece_percent": 52, "daylight_through_a_10_nm_film_percent": 24, "width_of_hyperbolic_range_eV": 0.0, "absorption_of_a_small_sphere_in_water_um2_per_um3": {"400 to 700 nm": 10, "700 to 1350 nm": 5.2}, "mean_interband_ε2_from_800_to_2500_nm": 17}, "ground_state": {"method": "r²SCAN", "program": "dft", "energy_above_hull_meV_per_atom": 0, "magnetic_order": "none"}, "notes_on_the_results": {"notes": ["The free electrons' plasma energy is 3.74 eV (3.4 along a, 4.3 along b and 3.4 along c). The plasmon is given for light polarised along b, where the crystal conducts best. That polarisation's ε₁ first rises through zero at 0.97 eV, but with an ε₂ of 16 that is too damped to count as a plasmon. The lowest zero that is sharp, or has little loss, is the plasmon at 15.10 eV.", "Up to 8 eV, the mean ε₂ of the transitions between bands has local peaks of 23 at 0.6 eV and 22 at 3.6 eV. For light polarised along b, the ε₂ of the transitions between bands is already over 1 at 0.3 eV, the lowest energy that is looked at, so no onset is given. A clear window, in which it stays under 1 just above the plasmon, is looked for only where the plasmon lies under 5 eV.", "At 633 nm, by axis, ε is 13 + 13i along a, 6.8 + 24i along b and 10 + 16i along c. Depending on the polarisation, it reflects 42% along a, 53% along b and 44% along c, a contrast of 10 points by the unrounded values.", "Between 0.5 and 5 eV, a small sphere of it in water absorbs with its most prominent peak at 0.93 eV, where its cross-section for each volume is 5.5 μm² per μm³ and ε is 1.7 + 13i for the polarisation that absorbs most. By 5 eV that cross-section has risen further, to 40. The sphere's plasmon needs ε₁ near −3.5 and a small ε₂.", "From 3.55 eV to 4.12 eV, ε₁ is negative for one polarisation and positive for another, and that is the widest of several such stretches. But to count as hyperbolic it has to be larger in size than ε₂ in both, and no such range is 0.05 eV wide. Within that stretch it comes nearest at 3.72 eV, where ε is 4.6 + 28i along a, −4.0 + 18i along b and 4.5 + 20i along c."]}, "run_times": {"this_property": ["r²SCAN single point with independent-particle optics (12 atoms, 288 k-points, 144-point k-mesh for the optics, 147 bands, k·p interpolation between the k-points): 98 s on 4 vCPUs (AMD EPYC)."]}}